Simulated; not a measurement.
{"formula": "Y4Rh3", "space_group": "R-3m", "property": "relaxed structure and formation energy", "method": {"name": "r²SCAN", "program": "dft", "known_error": "On alloys and other crystals with few anions or none in our tests, it missed measured formation enthalpies by 0.05 eV per atom and volumes by 1.5% on average. Its competing phases and elements may have used any of our builds. Put on one zero, their energies agreed within 0.13 meV per atom in nine of ten, but about one magnetic run in fifty ended in another state."}, "notes": ["A learned potential took the relaxation's first steps, and DFT finished it. No distortion of lower symmetry was looked for, except any that an order of spins or orbitals brings, so the crystal may be unstable against one.", "The hull is built from a list of measured and predicted phases of these elements, in the same method. Most of those were relaxed by a learned potential and then loosely by DFT, which in a few left the potential's cell as it was.", "In our tests the cohesive energies of 22 transition metals missed by 0.4 eV per atom on average, and a compound carries its elements' errors in proportion.", "The states at the Fermi level are averaged over about 0.1 eV.", "A label such as Y1 counts that element's sites, in the structure's order.", "The formation energy is relative to hcp Y (ferromagnetic in r²SCAN, unlike the real metal; the moments lower that metal by about 40 meV per Y atom) and fcc Rh."], "values": {"formation_energy_eV_per_atom": -0.783, "energy_above_hull_meV_per_atom": 12, "cohesive_energy_eV_per_atom": 5.47, "band_gap_eV": 0.0, "states_at_fermi_level_per_eV_per_atom": 0.46, "unenhanced_sommerfeld_coefficient_mJ_per_K2_per_mol_of_atoms": 1.09, "density_g_per_cm3": 7.0, "volume_Å3_per_atom": 22.53, "magnetic_order": "none", "dimensions_of_bonding": 3, "is_polar": false, "nearest_neighbours_Å": {"Y–Rh": 2.93}, "neighbours": {"Y1": "5 Rh (3 at 2.95, 1 at 2.97 and 1 at 2.99 Å) and 6 Y (3 at 3.39 and 3 at 3.40 Å)", "Y2": "7 Rh (3 at 2.93, 3 at 2.95 and 1 at 2.96 Å) and 6 Y (3 at 3.39 and 3 at 3.42 Å)", "Rh1": "8 Y (6 at 2.95 and 2 at 2.97 Å) and 6 Rh at 3.39 Å", "Rh2": "8 Y at 2.93 to 2.99 Å and 3 Rh at 3.39 Å"}, "lowest_mixture_of_other_formulas": [{"formula": "Y5Rh3", "space_group": "P4/ncc", "share_of_atoms": 0.571, "formation_energy_eV_per_atom": -0.737, "structure_is_by_analogy": true}, {"formula": "YRh", "space_group": "Pm-3m", "share_of_atoms": 0.429, "formation_energy_eV_per_atom": -0.874, "structure_is_from": "the Materials Project"}], "energy_above_that_mixture_meV_per_atom": 12}, "structure": {"cell": {"a": 4.798, "c": 23.73}, "sites": [["Y", "6c", 0, 0, 0.125], ["Y", "6c", 0, 0, 0.3757], ["Rh", "3a", 0, 0, 0], ["Rh", "6c", 0, 0, 0.2509]], "relaxed_in": "r²SCAN", "before_relaxation": {"source": "a calculated one from the Alexandria database", "space_group": "R-3m", "cell": {"a": 4.83, "c": 23.806}, "sites": [["Y", "6c", 0, 0, 0.1252], ["Y", "6c", 0, 0, 0.3758], ["Rh", "3a", 0, 0, 0], ["Rh", "6c", 0, 0, 0.2506]]}}, "notes_on_the_results": {"notes": ["An estimate puts this formula's other structure higher. It rests on a stored DFT result in the DFT code's r²SCAN. The nearest is in space group I-43d, and is estimated to lie about 35 meV per atom higher.", "The relaxed crystal is itself among the listed phases, one from Alexandria.", "No lower state came from starting with parallel spins."]}, "run_times": {"relaxation_and_ground_state": ["The learned potential PET-MAD, first guess at the structure, which DFT may not use (7 atoms): 13 s on 4 vCPUs (AMD EPYC).", "r²SCAN single point, 5 runs (7 atoms): from 6 s (242 k-points, light settings) to 17 s (784 k-points) on 4 vCPUs (AMD EPYC), summing to 50 s.", "r²SCAN relaxation (7 atoms, 256 k-points, 5 steps): 15 s on 4 vCPUs (AMD EPYC).", "r²SCAN single point with band energies (7 atoms, 256 k-points, bands at 154 k-points): 14 s on 4 vCPUs (AMD EPYC).", "Together these used 6.1 vCPU-minutes."]}}